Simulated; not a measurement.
{"pair": "Ga–Ag", "atomic_numbers": [31, 47], "series": ["Short-range repulsion between Ga and another atom", "Short-range repulsion between Ag and another atom"], "about": "The energy of two neutral atoms as they're pushed together, over that of the separate atoms in the same method. It sets how an ion scatters and slows in plasma etching, sputtering and implantation. Each value is that of the lowest electronic state found with the nuclei at rest. A real collision can be too fast to stay in that state, and can eject electrons, and in a solid the neighbours change the last few eV.", "method": "All-electron calculations in PySCF, spin-unrestricted, with scalar relativity (spin-free X2C), Gaussian nuclei, density fitting and no spin–orbit coupling. The basis is Dyall's uncontracted all-electron triple-zeta one, to which we added even-tempered diffuse functions, and d and f functions in its gaps. It has no counterpoise correction. Of the functionals, r²SCAN is the main one, and only ωB97M-V has a term for dispersion.", "search": "At each distance r²SCAN searched the spins and the numbers of filled σ, π, δ and φ orbitals, in the like double-zeta basis, with real orbitals and the symmetry C2v. It moved one electron at a time, tried the neighbouring distances' configurations and orbitals, and tried opposite spins on the two atoms. The other methods ranked up to twelve of its configurations within 2 eV of its lowest, in that basis. Its own lowest few and each of theirs were then run in the triple-zeta basis, where each method gives its lowest. They all start from r²SCAN's orbitals, so they can miss a state that it puts higher or lacks, as where Hartree–Fock would part the two spins further, or slide into another of the same symmetry. No solution's stability was tested, so one may be a saddle point, and too high. For each free atom, up to eight within 2 eV were run in every method. A d-block atom was also run from every high-spin filling of its s and d orbitals, and of their hybrids. Under about 100 eV, Hartree–Fock then made a like search of its own for the pair, and gives the lower of its two results. MP2 and CCSD(T) weren't run on that search's states.", "correlated_methods": "CCSD(T) is unrestricted MP2 in the triple-zeta basis, plus the difference between CCSD(T) and MP2 in the double-zeta one, without its highest empty orbitals. For the pair it's the lowest over the configurations that are lowest in r²SCAN, ωB97M-V or MP2. A run with an amplitude over 0.6 has broken down, and isn't counted, for the pair or for an atom. CCSD(T) also needs the same Hartree–Fock determinant in both bases. So under 100 eV it isn't given where a jump in the difference between their MP2 correlation energies suggests otherwise, as at about 0.2% of points. MP2 and CCSD(T) correlate the outer 30 of the 78 electrons, and are given only at distances where a gap still lies between those and the rest. In MP2 tests of four heavy pairs that freeze shallow shells, that raised the repulsion by up to 4% at 20 to 110 eV, and by up to 16% at a few eV.", "formulas": "ZBL, Kr–C and Molière aren't calculations of this pair. They're the general screened Coulomb formulas that simulators of sputtering and implantation use, with the last two on Firsov's screening length, as in SDTrimSP's manual (Mutzke et al., report IPP 2019-02).", "numerical_checks": "A sample of 89 pairs was searched again, about twice as widely. Atoms with open d shells are the hardest to search, and there is one such atom in 39 of those pairs, and two in 14. Of the sample's 1845 distances, the second search was over 0.05 eV lower at 5 (at worst by 0.08 eV, for Mg–La at 2.2 Å, or 4% of its energy of 2.11 eV), and the first at 4 (at worst by 0.12 eV, for Br–Zr at 2 Å, or 7.1% of its energy of -1.67 eV). At 24 test geometries of 12 pairs, a much finer grid, exact integrals on the same density, and dropping fewer nearly dependent functions each moved r²SCAN's repulsion by at most 0.004 eV, and at most 0.7%.", "lab_check": "This sort of pair hasn't been checked against measurements, which we have only for pairs of noble gases. Pairs of noble gases missed our check against 26 curves of 14 pairs, which were fitted to the scattering of fast beams between 1954 and 1974, and mostly come from one review (Leonas, Sov. Phys. Usp. 15, 266 (1973)). At the middles of those curves, from 0.4 to 78 eV, r²SCAN's closest approach is off by a mean 5.4% (the mark was 5%, the signed mean is +3.7% and the worst 13%), CCSD(T)'s by 5.4% and the ZBL formula's by 9.7%. In its changes between pairs, of a mean 0.61 Å, r²SCAN is off by 21% (the mark was a third), with the right sign in 219 of the 222 over 0.1 Å.", "free_atoms_in_r²SCAN": {"Ga": {"spin": 1, "highest_filled_level_eV": -3.18}, "Ag": {"spin": 1, "highest_filled_level_eV": -4.94}}, "energies_eV": [{"distance_Å": 0.3, "r²SCAN": 9066.6, "LDA": 9045.8, "PBE0": 9062.5, "ωB97M-V": 9067.4, "Hartree–Fock": 9076.6, "ZBL": 9209.8, "Kr–C": 8890.3, "Molière": 9358.3}, {"distance_Å": 0.35, "r²SCAN": 6062.1, "LDA": 6044.2, "PBE0": 6058.0, "ωB97M-V": 6062.3, "Hartree–Fock": 6068.2, "ZBL": 6189.9, "Kr–C": 5979.9, "Molière": 6574.3}, {"distance_Å": 0.4, "r²SCAN": 4229.5, "LDA": 4214.7, "PBE0": 4226.6, "ωB97M-V": 4230.2, "Hartree–Fock": 4235.4, "ZBL": 4304.6, "Kr–C": 4151.7, "Molière": 4765.0}, {"distance_Å": 0.45, "r²SCAN": 3053.5, "LDA": 3041.5, "PBE0": 3052.1, "ωB97M-V": 3054.9, "Hartree–Fock": 3062.0, "ZBL": 3076.6, "Kr–C": 2956.8, "Molière": 3531.5}, {"distance_Å": 0.5, "r²SCAN": 2180.2, "LDA": 2171.3, "PBE0": 2179.0, "ωB97M-V": 2181.4, "Hartree–Fock": 2184.1, "ZBL": 2248.4, "Kr–C": 2150.9, "Molière": 2660.6}, {"distance_Å": 0.6, "r²SCAN": 1154.3, "LDA": 1148.4, "PBE0": 1154.0, "ωB97M-V": 1155.6, "Hartree–Fock": 1156.7, "ZBL": 1265.2, "Kr–C": 1197.7, "Molière": 1563.5}, {"distance_Å": 0.7, "r²SCAN": 665.6, "LDA": 661.3, "PBE0": 665.7, "ωB97M-V": 666.9, "Hartree–Fock": 668.2, "MP2": 664.7, "CCSD(T)": 665.3, "ZBL": 750.3, "Kr–C": 702.9, "Molière": 948.6}, {"distance_Å": 0.8, "r²SCAN": 407.9, "LDA": 404.4, "PBE0": 408.3, "ωB97M-V": 409.1, "Hartree–Fock": 411.1, "MP2": 407.3, "CCSD(T)": 408.0, "ZBL": 462.6, "Kr–C": 428.9, "Molière": 588.3}, {"distance_Å": 0.9, "r²SCAN": 257.0, "LDA": 254.1, "PBE0": 257.6, "ωB97M-V": 258.2, "Hartree–Fock": 260.4, "MP2": 256.9, "CCSD(T)": 257.5, "ZBL": 294.0, "Kr–C": 269.4, "Molière": 370.8}, {"distance_Å": 1.0, "r²SCAN": 163.4, "LDA": 161.0, "PBE0": 164.3, "ωB97M-V": 164.8, "Hartree–Fock": 167.3, "MP2": 163.7, "CCSD(T)": 164.3, "ZBL": 191.6, "Kr–C": 172.9, "Molière": 236.7}, {"distance_Å": 1.1, "r²SCAN": 102.8, "LDA": 100.7, "PBE0": 103.5, "ωB97M-V": 104.0, "Hartree–Fock": 106.4, "MP2": 102.4, "CCSD(T)": 103.3, "ZBL": 127.6, "Kr–C": 112.8, "Molière": 152.6}, {"distance_Å": 1.2, "r²SCAN": 63.92, "LDA": 62.33, "PBE0": 64.6, "ωB97M-V": 65.01, "Hartree–Fock": 66.69, "MP2": 63.59, "CCSD(T)": 64.3, "ZBL": 86.6, "Kr–C": 74.57, "Molière": 99.23}, {"distance_Å": 1.3, "r²SCAN": 39.78, "LDA": 38.35, "PBE0": 40.43, "ωB97M-V": 40.77, "Hartree–Fock": 42.14, "MP2": 39.43, "CCSD(T)": 40.08, "ZBL": 59.82, "Kr–C": 49.77, "Molière": 64.97}, {"distance_Å": 1.4, "r²SCAN": 24.68, "LDA": 23.2, "PBE0": 25.25, "ωB97M-V": 25.5, "Hartree–Fock": 26.85, "MP2": 24.15, "CCSD(T)": 24.75, "ZBL": 41.99, "Kr–C": 33.49, "Molière": 42.79}, {"distance_Å": 1.5, "r²SCAN": 14.94, "LDA": 13.61, "PBE0": 15.49, "ωB97M-V": 15.71, "Hartree–Fock": 17.22, "MP2": 14.45, "CCSD(T)": 15.02, "ZBL": 29.9, "Kr–C": 22.67, "Molière": 28.33}, {"distance_Å": 1.6, "r²SCAN": 8.705, "LDA": 7.488, "PBE0": 9.231, "ωB97M-V": 9.422, "Hartree–Fock": 11.09, "MP2": 8.25, "CCSD(T)": 8.79, "ZBL": 21.58, "Kr–C": 15.43, "Molière": 18.84}, {"distance_Å": 1.8, "r²SCAN": 2.103, "LDA": 1.054, "PBE0": 2.56, "ωB97M-V": 2.705, "Hartree–Fock": 4.559, "MP2": 1.712, "CCSD(T)": 2.176, "ZBL": 11.64, "Kr–C": 7.245, "Molière": 8.424}, {"distance_Å": 2.0, "r²SCAN": -0.617, "LDA": -1.538, "PBE0": -0.242, "ωB97M-V": -0.14, "Hartree–Fock": 1.71, "MP2": -0.922, "CCSD(T)": -0.568, "ZBL": 6.535, "Kr–C": 3.447, "Molière": 3.814}, {"distance_Å": 2.2, "r²SCAN": -1.67, "LDA": -2.488, "PBE0": -1.375, "ωB97M-V": -1.311, "Hartree–Fock": 0.374, "MP2": -1.881, "CCSD(T)": -1.643, "ZBL": 3.783, "Kr–C": 1.657, "Molière": 1.744}], "closest_approach": {"about": "The turning point of a head-on collision with that energy in the centre-of-mass frame, by interpolating each method's energies.", "values": [{"energy_eV": 1, "distance_Å": {"r²SCAN": 1.861, "LDA": 1.803, "PBE0": 1.889, "ωB97M-V": 1.898, "Hartree–Fock": 2.081, "MP2": 1.839, "CCSD(T)": 1.865, "ZBL": 2.723, "Kr–C": 2.339, "Molière": 2.344}, "formulas'_errors_in_%_of_r²SCAN's_distance": {"ZBL": 46.3, "Kr–C": 25.7, "Molière": 25.9}, "of_the_methods_but_Hartree–Fock": {"spread_in_%_of_r²SCAN's_distance": 5.1, "against_ZBL": "all stop the atoms closer together"}}, {"energy_eV": 3, "distance_Å": {"r²SCAN": 1.76, "LDA": 1.718, "PBE0": 1.78, "ωB97M-V": 1.786, "Hartree–Fock": 1.891, "MP2": 1.743, "CCSD(T)": 1.763, "ZBL": 2.288, "Kr–C": 2.038, "Molière": 2.061}, "formulas'_errors_in_%_of_r²SCAN's_distance": {"ZBL": 30.0, "Kr–C": 15.8, "Molière": 17.1}, "of_the_methods_but_Hartree–Fock": {"spread_in_%_of_r²SCAN's_distance": 3.9, "against_ZBL": "all stop the atoms closer together"}}, {"energy_eV": 10, "distance_Å": {"r²SCAN": 1.575, "LDA": 1.553, "PBE0": 1.585, "ωB97M-V": 1.589, "Hartree–Fock": 1.623, "MP2": 1.567, "CCSD(T)": 1.577, "ZBL": 1.852, "Kr–C": 1.714, "Molière": 1.757}, "formulas'_errors_in_%_of_r²SCAN's_distance": {"ZBL": 17.5, "Kr–C": 8.8, "Molière": 11.5}, "of_the_methods_but_Hartree–Fock": {"spread_in_%_of_r²SCAN's_distance": 2.2, "against_ZBL": "all stop the atoms closer together"}}, {"energy_eV": 30, "distance_Å": {"r²SCAN": 1.359, "LDA": 1.349, "PBE0": 1.364, "ωB97M-V": 1.366, "Hartree–Fock": 1.375, "MP2": 1.356, "CCSD(T)": 1.36, "ZBL": 1.499, "Kr–C": 1.428, "Molière": 1.486}, "formulas'_errors_in_%_of_r²SCAN's_distance": {"ZBL": 10.3, "Kr–C": 5.0, "Molière": 9.3}, "of_the_methods_but_Hartree–Fock": {"spread_in_%_of_r²SCAN's_distance": 1.2, "against_ZBL": "all stop the atoms closer together"}}, {"energy_eV": 100, "distance_Å": {"r²SCAN": 1.106, "LDA": 1.101, "PBE0": 1.107, "ωB97M-V": 1.108, "Hartree–Fock": 1.113, "MP2": 1.105, "CCSD(T)": 1.107, "ZBL": 1.162, "Kr–C": 1.129, "Molière": 1.198}, "formulas'_errors_in_%_of_r²SCAN's_distance": {"ZBL": 5.1, "Kr–C": 2.1, "Molière": 8.3}, "of_the_methods_but_Hartree–Fock": {"spread_in_%_of_r²SCAN's_distance": 0.6, "against_ZBL": "all stop the atoms closer together"}}, {"energy_eV": 300, "distance_Å": {"r²SCAN": 0.866, "LDA": 0.864, "PBE0": 0.866, "ωB97M-V": 0.867, "Hartree–Fock": 0.869, "MP2": 0.866, "CCSD(T)": 0.866, "ZBL": 0.895, "Kr–C": 0.876, "Molière": 0.947}, "formulas'_errors_in_%_of_r²SCAN's_distance": {"ZBL": 3.4, "Kr–C": 1.2, "Molière": 9.3}, "of_the_methods_but_Hartree–Fock": {"spread_in_%_of_r²SCAN's_distance": 0.4, "against_ZBL": "all stop the atoms closer together"}}, {"energy_eV": 1000, "distance_Å": {"r²SCAN": 0.625, "LDA": 0.624, "PBE0": 0.625, "ωB97M-V": 0.625, "Hartree–Fock": 0.625, "ZBL": 0.644, "Kr–C": 0.633, "Molière": 0.689}, "formulas'_errors_in_%_of_r²SCAN's_distance": {"ZBL": 3.1, "Kr–C": 1.3, "Molière": 10.3}, "of_the_methods_but_Hartree–Fock": {"spread_in_%_of_r²SCAN's_distance": 0.2, "against_ZBL": "all stop the atoms closer together"}}, {"energy_eV": 3000, "distance_Å": {"r²SCAN": 0.4527, "LDA": 0.4521, "PBE0": 0.4526, "ωB97M-V": 0.4527, "Hartree–Fock": 0.4531, "ZBL": 0.4539, "Kr–C": 0.4478, "Molière": 0.4785}, "formulas'_errors_in_%_of_r²SCAN's_distance": {"ZBL": 0.3, "Kr–C": -1.1, "Molière": 5.7}, "of_the_methods_but_Hartree–Fock": {"spread_in_%_of_r²SCAN's_distance": 0.1, "against_ZBL": "all stop the atoms closer together"}}]}, "momentum_transfer_cross_section": {"about": "The classical scattering integral of 1 − cos θ over the impact area, at that energy in the centre-of-mass frame, by our own quadrature. A calculated curve counts only where it's positive, so the pair's attraction is left out. The nuclear stopping is the energy that the moving atom loses to one at rest, integrated over the impact area, and so is that area times half its loss in a head-on collision. It's for the elements' mean masses, and leaves out electronic stopping.", "values": [{"energy_eV": 100, "area_Å²": {"r²SCAN": 4.39, "LDA": 4.36, "PBE0": 4.4, "ωB97M-V": 4.41, "Hartree–Fock": 4.43, "MP2": 4.39, "CCSD(T)": 4.4, "ZBL": 4.94, "Kr–C": 4.63, "Molière": 5.14}, "formulas'_errors_in_%_of_r²SCAN's_area": {"ZBL": 12.6, "Kr–C": 5.4, "Molière": 17.0}, "nuclear_stopping": {"Ga on Ag": {"energy_in_the_laboratory_eV": 165, "eV_Å²": {"r²SCAN": 345.0, "ZBL": 388.0}}, "Ag on Ga": {"energy_in_the_laboratory_eV": 255, "eV_Å²": {"r²SCAN": 533.0, "ZBL": 601.0}}}}, {"energy_eV": 300, "area_Å²": {"r²SCAN": 2.82, "LDA": 2.8, "PBE0": 2.82, "ωB97M-V": 2.83, "Hartree–Fock": 2.83, "MP2": 2.82, "CCSD(T)": 2.82, "ZBL": 3.01, "Kr–C": 2.87, "Molière": 3.31}, "formulas'_errors_in_%_of_r²SCAN's_area": {"ZBL": 6.7, "Kr–C": 2.0, "Molière": 17.6}, "nuclear_stopping": {"Ga on Ag": {"energy_in_the_laboratory_eV": 494, "eV_Å²": {"r²SCAN": 664.0, "ZBL": 708.0}}, "Ag on Ga": {"energy_in_the_laboratory_eV": 764, "eV_Å²": {"r²SCAN": 1030.0, "ZBL": 1100.0}}}}, {"energy_eV": 1000, "area_Å²": {"r²SCAN": 1.52, "LDA": 1.52, "PBE0": 1.52, "ωB97M-V": 1.52, "Hartree–Fock": 1.52, "ZBL": 1.61, "Kr–C": 1.56, "Molière": 1.85}, "formulas'_errors_in_%_of_r²SCAN's_area": {"ZBL": 6.2, "Kr–C": 2.4, "Molière": 21.4}, "nuclear_stopping": {"Ga on Ag": {"energy_in_the_laboratory_eV": 1646, "eV_Å²": {"r²SCAN": 1190.0, "ZBL": 1270.0}}, "Ag on Ga": {"energy_in_the_laboratory_eV": 2547, "eV_Å²": {"r²SCAN": 1850.0, "ZBL": 1960.0}}}}, {"energy_eV": 3000, "area_Å²": {"r²SCAN": 0.813, "LDA": 0.811, "PBE0": 0.813, "ωB97M-V": 0.813, "Hartree–Fock": 0.814, "ZBL": 0.837, "Kr–C": 0.813, "Molière": 0.952}, "formulas'_errors_in_%_of_r²SCAN's_area": {"ZBL": 3.0, "Kr–C": 0.0, "Molière": 17.1}, "nuclear_stopping": {"Ga on Ag": {"energy_in_the_laboratory_eV": 4939, "eV_Å²": {"r²SCAN": 1920.0, "ZBL": 1970.0}}, "Ag on Ga": {"energy_in_the_laboratory_eV": 7641, "eV_Å²": {"r²SCAN": 2960.0, "ZBL": 3050.0}}}}]}, "electronic_states": {"about": "In r²SCAN. The screening is the energy as a share of the bare nuclei's repulsion. The spin is the excess of electrons with one spin over those with the other, or 2S. Where S² is well over S(S + 1), the determinant mixes several spin states, and its spin needn't be the true ground state's. Other methods' spins are given where their lowest configuration's differs. A dipole is positive if the second atom's end is. The next configuration's energy is over the lowest's, and is given only where one that was run lies within 1 eV. It has to differ in its numbers of σ, π, δ or φ electrons, or of doubly filled orbitals.", "values": [{"distance_Å": 0.3, "screening": 0.13, "electrons": "30 σ, 33 π, 12 δ, 3 φ", "spin": 2, "S²": 2.01, "highest_filled_level_eV": -2.6, "dipole_D": -2.08, "starts_tried": 18}, {"distance_Å": 0.35, "screening": 0.101, "electrons": "30 σ, 36 π, 12 δ", "spin": 0, "S²": 0.0, "highest_filled_level_eV": -6.23, "dipole_D": -0.41, "starts_tried": 8}, {"distance_Å": 0.4, "screening": 0.0806, "electrons": "30 σ, 36 π, 12 δ", "spin": 0, "S²": 0.0, "highest_filled_level_eV": -6.8, "dipole_D": 0.88, "starts_tried": 9}, {"distance_Å": 0.45, "screening": 0.0655, "electrons": "30 σ, 36 π, 12 δ", "spin": 0, "S²": 0.0, "highest_filled_level_eV": -6.22, "dipole_D": 2.86, "spin_in_other_methods": {"Hartree–Fock": 2}, "next_configuration_eV": 0.7, "starts_tried": 10}, {"distance_Å": 0.5, "screening": 0.052, "electrons": "32 σ, 34 π, 12 δ", "spin": 2, "S²": 2.01, "highest_filled_level_eV": -5.54, "dipole_D": -1.79, "starts_tried": 11}, {"distance_Å": 0.6, "screening": 0.033, "electrons": "32 σ, 34 π, 12 δ", "spin": 2, "S²": 2.01, "highest_filled_level_eV": -4.81, "dipole_D": -1.95, "next_configuration_eV": 1.0, "starts_tried": 11}, {"distance_Å": 0.7, "screening": 0.0222, "electrons": "32 σ, 34 π, 12 δ", "spin": 2, "S²": 2.01, "highest_filled_level_eV": -5.04, "dipole_D": -2.16, "starts_tried": 10}, {"distance_Å": 0.8, "screening": 0.0156, "electrons": "32 σ, 34 π, 12 δ", "spin": 2, "S²": 2.01, "highest_filled_level_eV": -5.6, "dipole_D": -1.82, "starts_tried": 10}, {"distance_Å": 0.9, "screening": 0.011, "electrons": "32 σ, 34 π, 12 δ", "spin": 2, "S²": 2.02, "highest_filled_level_eV": -5.57, "dipole_D": -1.3, "next_configuration_eV": 0.84, "starts_tried": 11}, {"distance_Å": 1.0, "screening": 0.00779, "electrons": "32 σ, 34 π, 12 δ", "spin": 2, "S²": 2.05, "highest_filled_level_eV": -5.16, "dipole_D": -0.18, "spin_in_other_methods": {"Hartree–Fock": 4}, "next_configuration_eV": 0.83, "starts_tried": 16}, {"distance_Å": 1.1, "screening": 0.00539, "electrons": "33 σ, 33 π, 12 δ", "spin": 2, "S²": 2.01, "highest_filled_level_eV": -4.48, "dipole_D": -0.99, "next_configuration_eV": 0.12, "starts_tried": 16}, {"distance_Å": 1.2, "screening": 0.00366, "electrons": "33 σ, 33 π, 12 δ", "spin": 2, "S²": 2.01, "highest_filled_level_eV": -4.23, "dipole_D": -0.71, "next_configuration_eV": 0.58, "starts_tried": 11}, {"distance_Å": 1.3, "screening": 0.00246, "electrons": "33 σ, 33 π, 12 δ", "spin": 2, "S²": 2.01, "highest_filled_level_eV": -4.05, "dipole_D": -0.51, "spin_in_other_methods": {"LDA": 0, "MP2": 0, "CCSD(T)": 0}, "next_configuration_eV": 0.26, "starts_tried": 12}, {"distance_Å": 1.4, "screening": 0.00165, "electrons": "34 σ, 32 π, 12 δ", "spin": 0, "S²": 0.0, "highest_filled_level_eV": -4.13, "dipole_D": -1.07, "spin_in_other_methods": {"Hartree–Fock": 2}, "next_configuration_eV": 0.02, "starts_tried": 11}, {"distance_Å": 1.5, "screening": 0.00107, "electrons": "34 σ, 32 π, 12 δ", "spin": 0, "S²": 0.0, "highest_filled_level_eV": -4.22, "dipole_D": -0.84, "spin_in_other_methods": {"Hartree–Fock": 2}, "next_configuration_eV": 0.25, "starts_tried": 11}, {"distance_Å": 1.6, "screening": 0.000664, "electrons": "34 σ, 32 π, 12 δ", "spin": 0, "S²": 0.0, "highest_filled_level_eV": -4.3, "dipole_D": -0.65, "spin_in_other_methods": {"Hartree–Fock": 2}, "next_configuration_eV": 0.44, "starts_tried": 8}, {"distance_Å": 1.8, "screening": 0.00018, "electrons": "34 σ, 32 π, 12 δ", "spin": 0, "S²": 0.0, "highest_filled_level_eV": -4.41, "dipole_D": -0.42, "spin_in_other_methods": {"Hartree–Fock": 2}, "next_configuration_eV": 0.73, "starts_tried": 8}, {"distance_Å": 2.0, "screening": -5.88e-05, "electrons": "34 σ, 32 π, 12 δ", "spin": 0, "S²": 0.0, "highest_filled_level_eV": -4.48, "dipole_D": -0.37, "next_configuration_eV": 0.93, "starts_tried": 8}, {"distance_Å": 2.2, "screening": -0.000175, "electrons": "34 σ, 32 π, 12 δ", "spin": 0, "S²": 0.0, "highest_filled_level_eV": -4.49, "dipole_D": -0.51, "starts_tried": 8}]}, "convergence_with_the_basis": [{"distance_Å": 0.45, "r²SCAN_eV": {"double_zeta": 3098.1, "triple_zeta": 3053.5, "quadruple_zeta": 3047.0}, "triple_over_quadruple_in_%": 0.2}, {"distance_Å": 0.9, "r²SCAN_eV": {"double_zeta": 260.2, "triple_zeta": 257.0, "quadruple_zeta": 256.1}, "triple_over_quadruple_in_%": 0.4}, {"distance_Å": 1.4, "r²SCAN_eV": {"double_zeta": 24.86, "triple_zeta": 24.68, "quadruple_zeta": 24.59}, "triple_over_quadruple_in_%": 0.4}, {"distance_Å": 1.8, "r²SCAN_eV": {"double_zeta": 2.144, "triple_zeta": 2.103, "quadruple_zeta": 2.089}, "triple_over_quadruple_in_%": 0.7}], "against_VASP": {"about": "How close VASP's PAW files can come. These are other runs than those above: r²SCAN without spin and with Fermi smearing of 0.3 eV, for the pair and its atoms, so that both codes treat spin and occupations alike. The values are free energies. VASP had its PBE-made files, a cubic box of 11 Å and the stated cutoff. Its error is against PySCF with all electrons, and includes those of its frozen cores, its overlapping spheres, its cutoff and its box, and that of PySCF's basis. The box's reached 3.5% in tests with Cs, at 3 eV. VASP's error is given as a percentage only where the all-electron repulsion is over 3 eV. A null is a run that didn't converge or finish, as VASP's may not where its spheres overlap far.", "values": [{"distance_Å": 1.0, "all_electrons_eV": 163.8, "VASP_eV": {"Ga and Ag at 400 eV": 69.84, "Ga_d and Ag_pv at 400 eV": 129.4, "Ga_sv_GW and Ag_sv_GW at 900 eV": 176.2}, "error_in_%": {"Ga and Ag at 400 eV": -57.4, "Ga_d and Ag_pv at 400 eV": -21.0, "Ga_sv_GW and Ag_sv_GW at 900 eV": 7.6}}, {"distance_Å": 1.1, "all_electrons_eV": 102.9, "VASP_eV": {"Ga and Ag at 400 eV": 46.43, "Ga_d and Ag_pv at 400 eV": 77.64, "Ga_sv_GW and Ag_sv_GW at 900 eV": 102.6}, "error_in_%": {"Ga and Ag at 400 eV": -54.9, "Ga_d and Ag_pv at 400 eV": -24.5, "Ga_sv_GW and Ag_sv_GW at 900 eV": -0.2}}, {"distance_Å": 1.2, "all_electrons_eV": 64.06, "VASP_eV": {"Ga and Ag at 400 eV": 31.08, "Ga_d and Ag_pv at 400 eV": 48.53, "Ga_sv_GW and Ag_sv_GW at 900 eV": 62.54}, "error_in_%": {"Ga and Ag at 400 eV": -51.5, "Ga_d and Ag_pv at 400 eV": -24.2, "Ga_sv_GW and Ag_sv_GW at 900 eV": -2.4}}, {"distance_Å": 1.3, "all_electrons_eV": 39.84, "VASP_eV": {"Ga and Ag at 400 eV": 21.09, "Ga_d and Ag_pv at 400 eV": 31.68, "Ga_sv_GW and Ag_sv_GW at 900 eV": 39.18}, "error_in_%": {"Ga and Ag at 400 eV": -47.1, "Ga_d and Ag_pv at 400 eV": -20.5, "Ga_sv_GW and Ag_sv_GW at 900 eV": -1.7}}, {"distance_Å": 1.4, "all_electrons_eV": 24.65, "VASP_eV": {"Ga and Ag at 400 eV": 14.4, "Ga_d and Ag_pv at 400 eV": 21.18, "Ga_sv_GW and Ag_sv_GW at 900 eV": 24.54}, "error_in_%": {"Ga and Ag at 400 eV": -41.6, "Ga_d and Ag_pv at 400 eV": -14.1, "Ga_sv_GW and Ag_sv_GW at 900 eV": -0.4}}, {"distance_Å": 1.5, "all_electrons_eV": 15.0, "VASP_eV": {"Ga and Ag at 400 eV": 9.658, "Ga_d and Ag_pv at 400 eV": 14.04, "Ga_sv_GW and Ag_sv_GW at 900 eV": 15.06}, "error_in_%": {"Ga and Ag at 400 eV": -35.6, "Ga_d and Ag_pv at 400 eV": -6.4, "Ga_sv_GW and Ag_sv_GW at 900 eV": 0.4}}, {"distance_Å": 1.6, "all_electrons_eV": 8.83, "VASP_eV": {"Ga and Ag at 400 eV": 6.166, "Ga_d and Ag_pv at 400 eV": 8.885, "Ga_sv_GW and Ag_sv_GW at 900 eV": 8.903}, "error_in_%": {"Ga and Ag at 400 eV": -30.2, "Ga_d and Ag_pv at 400 eV": 0.6, "Ga_sv_GW and Ag_sv_GW at 900 eV": 0.8}}, {"distance_Å": 1.8, "all_electrons_eV": 2.293, "VASP_eV": {"Ga and Ag at 400 eV": 1.688, "Ga_d and Ag_pv at 400 eV": 2.5, "Ga_sv_GW and Ag_sv_GW at 900 eV": 2.318}}, {"distance_Å": 2.0, "all_electrons_eV": -0.398, "VASP_eV": {"Ga and Ag at 400 eV": -0.564, "Ga_d and Ag_pv at 400 eV": -0.352, "Ga_sv_GW and Ag_sv_GW at 900 eV": -0.394}}, {"distance_Å": 2.2, "all_electrons_eV": -1.438, "VASP_eV": {"Ga and Ag at 400 eV": -1.511, "Ga_d and Ag_pv at 400 eV": -1.432, "Ga_sv_GW and Ag_sv_GW at 900 eV": -1.436}}]}, "run_times": ["a free atom's levels in PySCF, in r²SCAN and then Hartree–Fock, to choose its frozen core, 2 runs (1 atoms): 3 to 4 s each on 16 vCPUs (AMD EPYC).", "all-electron runs of a free atom in PySCF: a search of its configurations in r²SCAN, and then LDA, PBE0, ωB97M-V, Hartree–Fock, MP2 and CCSD(T), 2 runs (1 atoms): 23 to 75 s each on 16 vCPUs (AMD EPYC).", "all-electron runs of the pair at each distance in PySCF: a search of its configurations in r²SCAN, and then LDA, PBE0, ωB97M-V, Hartree–Fock, MP2 and CCSD(T) (2 atoms): 2,283 s on 32 vCPUs (AMD EPYC).", "a search of the pair's configurations, in all-electron Hartree–Fock in PySCF (2 atoms): 1,145 s on 16 vCPUs (Intel Xeon).", "all-electron runs of a free atom in PySCF, from each high-spin filling of its s and d orbitals: r²SCAN, LDA, PBE0, ωB97M-V, Hartree–Fock, MP2 and CCSD(T) (1 atoms): 29 s on 16 vCPUs (AMD EPYC).", "all-electron r²SCAN single points without spin in PySCF, of the pair and its atoms (2 atoms): 116 s on 16 vCPUs (Intel Xeon)."]}